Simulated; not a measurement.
{"series": "Exchange of X in SiH3X with H2O, in the gas", "what_changes": "the ligand X", "about": "These values are gathered from the members' own records, and the series may have further members that aren't given here. A pair of members is compared in the methods that have both. The methods disagree on it if two put it in opposite orders, each by more than any stated margin, and it's otherwise too close to tell if one is within that margin. Signs are counted likewise. A percentage is null where the mean size is within the margin. Agreement between methods doesn't show that they're right.", "quantities": [{"quantity": "the reaction's enthalpy at 298 K, in kJ/mol", "methods_and_checks": ["Single points, in Gaussian bases, on PBE0-D3(BJ) structures, with shared vibrational and spin–orbit terms. CCSD(T) is in a triple-zeta basis, with MP2's correction to quadruple zeta. A member may never have been made. The check that follows covers only the members that are marked as within it. On 30 measured exchange enthalpies (nearly all the mean, per ligand, of replacing all of a centre's halides, methyls or hydrides with HF or water), ωB97M-V is off by a mean of 5 kJ/mol (11%), and passes the marks that were set beforehand."], "members": [{"member": "SiH4 (X = H)", "note": "It's within the check.", "ωB97M-V": -68.2, "PBE0-D3(BJ)": -60.8, "r²SCAN-D4": -71.6, "ωB97M(2)": -67.7, "CCSD(T)": -69.5}, {"member": "SiH3Me (X = Me)", "note": "It's within the check.", "ωB97M-V": -84.9, "PBE0-D3(BJ)": -77.9, "r²SCAN-D4": -87.0, "ωB97M(2)": -86.0, "CCSD(T)": -87.2}, {"member": "SiH3(SiH3) (X = SiH3, silyl)", "ωB97M-V": -86.4, "PBE0-D3(BJ)": -65.4, "r²SCAN-D4": -78.2, "ωB97M(2)": -87.3, "CCSD(T)": -84.4}, {"member": "SiH3Cl (X = Cl)", "note": "It's within the check.", "ωB97M-V": 5.6, "PBE0-D3(BJ)": 11.0, "r²SCAN-D4": 5.8, "ωB97M(2)": 4.3, "CCSD(T)": 3.2}, {"member": "SiH3(NMe2) (X = NMe2, dimethylamido)", "ωB97M-V": -34.4, "PBE0-D3(BJ)": -31.1, "r²SCAN-D4": -36.7, "ωB97M(2)": -34.2, "CCSD(T)": -34.5}, {"member": "SiH3(NEt2) (X = NEt2, diethylamido)", "ωB97M-V": -41.3, "PBE0-D3(BJ)": -37.8, "r²SCAN-D4": -44.7, "ωB97M(2)": -41.2, "CCSD(T)": -40.8}, {"member": "SiH3(NiPr2) (X = NiPr2, diisopropylamido)", "ωB97M-V": -44.2, "PBE0-D3(BJ)": -41.0, "r²SCAN-D4": -48.2, "ωB97M(2)": -45.1, "CCSD(T)": -45.0}, {"member": "SiH3(NsBu2) (X = NsBu2, di-sec-butylamido)", "ωB97M-V": -42.1, "PBE0-D3(BJ)": -39.1, "r²SCAN-D4": -46.6, "ωB97M(2)": -43.3, "CCSD(T)": -42.9}, {"member": "SiH3(NSi2H6) (X = NSi2H6, disilylamido)", "ωB97M-V": -23.8, "PBE0-D3(BJ)": -19.7, "r²SCAN-D4": -25.4, "ωB97M(2)": -23.1, "CCSD(T)": -22.2}], "agreement": {"margin": 4.0, "all methods": {"on_each_member's_sign": {"agree": 8, "disagree": 0, "too_close_to_tell": 1}, "on_each_pair's_order": {"agree": 32, "disagree": 0, "too_close_to_tell": 4}}, "PBE0-D3(BJ) against ωB97M-V": {"on_each_member's_sign": {"agree": 9, "disagree": 0}, "on_each_pair's_order": {"agree": 32, "disagree": 0, "too_close_to_tell": 4}, "mean_difference": 6.43, "mean_absolute_difference_as_percent_of_the_mean_size": 13.4, "mean_absolute_difference_in_changes_between_members_as_percent_of_their_mean_size": 15.1}, "r²SCAN-D4 against ωB97M-V": {"on_each_member's_sign": {"agree": 9, "disagree": 0}, "on_each_pair's_order": {"agree": 32, "disagree": 0, "too_close_to_tell": 4}, "mean_difference": -1.43, "mean_absolute_difference_as_percent_of_the_mean_size": 6.9, "mean_absolute_difference_in_changes_between_members_as_percent_of_their_mean_size": 11.0}, "ωB97M(2) against ωB97M-V": {"on_each_member's_sign": {"agree": 9, "disagree": 0}, "on_each_pair's_order": {"agree": 32, "disagree": 0, "too_close_to_tell": 4}, "mean_difference": -0.433, "mean_absolute_difference_as_percent_of_the_mean_size": 1.6, "mean_absolute_difference_in_changes_between_members_as_percent_of_their_mean_size": 2.7}, "CCSD(T) against ωB97M-V": {"on_each_member's_sign": {"agree": 8, "disagree": 0, "too_close_to_tell": 1}, "on_each_pair's_order": {"agree": 32, "disagree": 0, "too_close_to_tell": 4}, "mean_difference": -0.4, "mean_absolute_difference_as_percent_of_the_mean_size": 2.7, "mean_absolute_difference_in_changes_between_members_as_percent_of_their_mean_size": 5.4}}}, {"quantity": "the saddle point's enthalpy over the separate reactants at 298 K, in kJ/mol", "methods_and_checks": ["Single points, in Gaussian bases, on PBE0-D3(BJ) structures, with shared vibrational and spin–orbit terms. CCSD(T) is in a triple-zeta basis, with MP2's correction to quadruple zeta. A member may never have been made. The check that follows covers only the members that are marked as within it. A check on 9 measured activation energies (of β-hydride elimination from alkyls of B, Al and Ga, and of the decay of SiH4, Si2H6 and GeH4) missed its marks, as only 5 gave a saddle in PBE0. With ωB97M-V added for such saddles, 9 of the same cases give one, and ωB97M-V is off by a mean of 10 kJ/mol (6.3%), and most on Si2H6, whose saddle lies under its products. Its changes between like molecules are 83% off, and too few are clear for a verdict. Any complex of the two reactants isn't calculated here. Where a Lewis acid meets a base such as NH3 or H2O, the barrier from their complex can be higher by 100 kJ/mol or more."], "members": [{"member": "SiH4 (X = H)", "ωB97M-V": 153.6, "PBE0-D3(BJ)": 144.1, "r²SCAN-D4": 138.8, "ωB97M(2)": 161.3, "CCSD(T)": 164.4}, {"member": "SiH3Me (X = Me)", "ωB97M-V": 187.5, "PBE0-D3(BJ)": 177.9, "r²SCAN-D4": 172.1, "ωB97M(2)": 195.4, "CCSD(T)": 197.0}, {"member": "SiH3(SiH3) (X = SiH3, silyl)", "ωB97M-V": 158.7, "PBE0-D3(BJ)": 153.0, "r²SCAN-D4": 149.3, "ωB97M(2)": 168.2, "CCSD(T)": 172.0}, {"member": "SiH3Cl (X = Cl)", "ωB97M-V": 80.2, "PBE0-D3(BJ)": 76.6, "r²SCAN-D4": 74.3, "ωB97M(2)": 86.1, "CCSD(T)": 89.0}, {"member": "SiH3(NMe2) (X = NMe2, dimethylamido)", "ωB97M-V": 62.1, "PBE0-D3(BJ)": 54.5, "r²SCAN-D4": 49.4, "ωB97M(2)": 64.5, "CCSD(T)": 66.5}, {"member": "SiH3(NEt2) (X = NEt2, diethylamido)", "ωB97M-V": 62.5, "PBE0-D3(BJ)": 55.4, "r²SCAN-D4": 49.9, "ωB97M(2)": 65.8, "CCSD(T)": 67.9}, {"member": "SiH3(NiPr2) (X = NiPr2, diisopropylamido)", "ωB97M-V": 68.6, "PBE0-D3(BJ)": 61.9, "r²SCAN-D4": 56.8, "ωB97M(2)": 71.4, "CCSD(T)": 73.3}, {"member": "SiH3(NsBu2) (X = NsBu2, di-sec-butylamido)", "ωB97M-V": 67.4, "PBE0-D3(BJ)": 61.7, "r²SCAN-D4": 56.2, "ωB97M(2)": 70.8, "CCSD(T)": 72.6}, {"member": "SiH3(NSi2H6) (X = NSi2H6, disilylamido)", "ωB97M-V": 106.6, "PBE0-D3(BJ)": 97.1, "r²SCAN-D4": 93.6, "ωB97M(2)": 111.5, "CCSD(T)": 114.1}], "agreement": {"margin": 4.0, "all methods": {"on_each_member's_sign": {"agree": 9, "disagree": 0}, "on_each_pair's_order": {"agree": 34, "disagree": 0, "too_close_to_tell": 2}}, "PBE0-D3(BJ) against ωB97M-V": {"on_each_member's_sign": {"agree": 9, "disagree": 0}, "on_each_pair's_order": {"agree": 34, "disagree": 0, "too_close_to_tell": 2}, "mean_difference": -7.22, "mean_absolute_difference_as_percent_of_the_mean_size": 6.9, "mean_absolute_difference_in_changes_between_members_as_percent_of_their_mean_size": 4.4}, "r²SCAN-D4 against ωB97M-V": {"on_each_member's_sign": {"agree": 9, "disagree": 0}, "on_each_pair's_order": {"agree": 34, "disagree": 0, "too_close_to_tell": 2}, "mean_difference": -11.9, "mean_absolute_difference_as_percent_of_the_mean_size": 11.3, "mean_absolute_difference_in_changes_between_members_as_percent_of_their_mean_size": 5.9}, "ωB97M(2) against ωB97M-V": {"on_each_member's_sign": {"agree": 9, "disagree": 0}, "on_each_pair's_order": {"agree": 34, "disagree": 0, "too_close_to_tell": 2}, "mean_difference": 5.31, "mean_absolute_difference_as_percent_of_the_mean_size": 5.0, "mean_absolute_difference_in_changes_between_members_as_percent_of_their_mean_size": 5.5}, "CCSD(T) against ωB97M-V": {"on_each_member's_sign": {"agree": 9, "disagree": 0}, "on_each_pair's_order": {"agree": 34, "disagree": 0, "too_close_to_tell": 2}, "mean_difference": 7.73, "mean_absolute_difference_as_percent_of_the_mean_size": 7.3, "mean_absolute_difference_in_changes_between_members_as_percent_of_their_mean_size": 6.6}}}]}